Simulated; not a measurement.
{"formula": "Sr2InMoO6", "space_group": "P2_1/c", "property": "electronic permittivity and Born charges", "method": {"name": "HSE06 perturbation theory, with the ions held, on the structure from r²SCAN+U (U = 2.7 eV on Mo), in its magnetic order", "program": "dft", "known_error": "In our tests of HSE06 on 15 magnetic insulators, beside four in which it gave no value or didn't finish, the electronic permittivity was typically 6% from the measured one, and no crystal's mean error was much over 10%, except in two compounds of Eu, whose values were 20 and 51% too high, but no tested crystal had a moment on a 4d or 5d metal."}, "notes": ["The indices and the reflectance, at normal incidence, hold well below the gap and above the vibrations, and the polarisability is by Clausius and Mossotti's relation. A single permittivity is a mean over directions, and the single index and the reflectance follow from the mean electronic permittivity. The principal indices are listed lowest first, and the birefringence is their spread.", "Tensors have x along a and y in the plane of a and b, and a Born tensor is that of the atom at its site's listed position, with a row for each direction of the field. An element's sites are numbered in the structure's order.", "The structure's stability wasn't tested in HSE06.", "The remaining notes are on the crystal's structure and ground state.", "The gap in r²SCAN+U may be too narrow, but a U on Mo or W can also open a gap in a crystal that is really a metal.", "r²SCAN+U can choose the wrong magnetic order, or give one to a crystal that really has none.", "A U can give moments to a compound with one d electron that really has none, as it does the metal SrVO₃, and VO₂, whose ions really pair."], "caution": "Some of these results are doubtful; see the notes after them.", "values": {"electronic_permittivity": 4.44, "refractive_index": 2.11, "principal_refractive_indices": [2.099, 2.107, 2.113], "birefringence": 0.014, "reflectance_below_the_gap": 0.127, "electronic_polarisability_Å3_per_formula_unit": 16.9, "electronic_permittivity_tensor": [[4.46, 0, -0.02], [0, 4.44, 0], [-0.02, 0, 4.41]], "born_charges_e": [{"site": "Sr", "mean": 2.52, "tensor": [[2.6, -0.19, -0.07], [-0.07, 2.5, 0.01], [0.04, 0.07, 2.45]]}, {"site": "In", "mean": 4.22, "tensor": [[4.26, -0.37, 0.4], [0.17, 4.21, 0.04], [-0.35, 0.15, 4.19]]}, {"site": "Mo", "mean": 6.47, "tensor": [[6.78, 0.35, -0.46], [0.66, 6.52, -0.12], [0.19, -0.17, 6.1]]}, {"site": "O1", "mean": -2.56, "tensor": [[-1.93, -0.08, -0.38], [-0.16, -1.7, 0.16], [-0.44, 0.14, -4.06]]}, {"site": "O2", "mean": -2.74, "tensor": [[-3.49, 1.35, 0.24], [1.4, -2.93, -0.2], [0.22, -0.13, -1.8]]}, {"site": "O3", "mean": -2.55, "tensor": [[-2.69, -1.05, 0.25], [-1.1, -3.25, 0.35], [0.26, 0.25, -1.73]]}]}, "structure": {"cell": {"a": 5.694, "b": 5.74, "c": 9.883, "beta": 124.66}, "sites": [["Sr", "4e", 0.2557, 0.0318, 0.7513], ["In", "2a", 0, 0, 0], ["Mo", "2d", 0.5, 0, 0.5], ["O", "4e", 0.189, 0.0196, 0.2585], ["O", "4e", 0.2663, 0.6988, 0.0321], ["O", "4e", 0.3343, 0.2213, 0.0402]], "relaxed_in": "r²SCAN+U (U = 2.7 eV on Mo)", "starting_structure": "a calculated one from the Alexandria database"}, "ground_state": {"method": "r²SCAN+U", "program": "dft", "energy_above_hull_meV_per_atom": 8, "magnetic_order": "ferromagnetic"}, "notes_on_the_results": {"notes": ["Where the gap without exact exchange is narrow or closed, as it is here, HSE06's electronic permittivity can be far off."]}, "run_times": {"this_property": ["HSE06 single point (20 atoms, 36 k-points, spin-polarised): 4.8 min on 16 vCPUs (Intel Xeon).", "HSE06 DFPT permittivity and Born charges with their ground state (20 atoms, 36 k-points, further k-points of its own for the field's response, spin-polarised): 11 min on 32 vCPUs (Intel Xeon).", "Together these used 7.3 vCPU-hours."]}}